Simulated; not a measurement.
{"material": "amorphous Si₀.₇B₀.₃O₁.₈₅ on monolayer WSe₂", "family": "amorphous insulators on monolayer channels", "design": {"channel": "WSe2", "host": "Si", "guest": "B", "share": 0.3, "nitrogen": 0}, "what": "band alignment of amorphous Si₀.₇B₀.₃O₁.₈₅ and monolayer WSe₂, as the mean of 4 stacks", "method": "A stack is periodic, with one perfect trigonal prismatic sheet of 12 formula units between the two faces of a film of the insulator. The film was melted and quenched alone by the learned potential PET-MAD, with every mass set to 25 u, and four hydrogens on each face, which extra anions balance (two H₂O in an oxide). Restraints kept it within 21 Å, the anions apart, and each hydrogen on an anion near its face. That potential, with D3's dispersion, laid the sheet on the film and set the stack's height. Then r²SCAN+rVV10 relaxed its atoms for up to about eight steps at Γ, and r²SCAN at one other k-point lined up the sheet and the film's middle by the potentials at their atoms. The insulator's edges are medians over 6 cells of the glass alone, which PET-MAD quenched and r²SCAN relaxed. They are from PBE0 with 1/ε∞ of exact exchange, in one snapshot of PET-MAD's zero-point and 300 K vibrations. The sheet is cut from the 2H crystal, as r²SCAN+rVV10 relaxes that. Its edges are the free sheet's in HSE06, each moved as spin–orbit coupling moves r²SCAN's. The code is our DFT code, but for the crystal, the spin–orbit shifts and the glass's ε∞, which are VASP's. VASP is version 6.6.1, in our patched build r9 for the channel, and its unpatched build for the permittivity. Stacks and cells of the glass are tested by their structures, with limits of our own, and those that fail are left out of the means. A stack fails if its film flew apart in the melt, if its film is polarised, if it holds a molecule of N₂, or if it partly crystallised. A cell of the glass fails for either of the last two reasons, and also counts as partly crystallised if neighbouring cations' bond-order vectors q₆ overlap by over 0.5 on average. One with a bond between two anions is also run in r²SCAN on 2×2×2 k-points, and fails unless it has a gap of at least 0.5 eV there. Any that fail several tests are counted under only one. The method's own check against measurements was made without these tests. A film counts as polarised if its ions' formal charges, such as −2 for O, add up to a dipole of over 15 e Å, or if its potential varies by over 1 eV with depth. That potential is r²SCAN's at the atoms, less the bulk glass's, averaged over each of six layers 3 Å deep, and without the part that the two surfaces share in the median of this design's films. The optical permittivity is from r²SCAN in VASP.", "check_against_measurements": {"summary": "This method failed its check, against 20 barriers for holes by photoemission on MoS₂ and WS₂ of one or more layers. A change of insulator was 1.31 eV off (root mean square), where 0.5 was allowed and predicting no change gives 1.28. The values were 1.0 eV off, and the worst, one each of TiO₂ and ZnO, 2.5 eV. Three changes of channel on silica were 0.95 eV off, against 0.57. Six conduction edges by internal photoemission were from 0.4 eV too low to 1.4 eV too high. These figures are from before hydrogen was tethered to the anions in the melt. The channel's gap, which the barrier for electrons subtracts, is unchecked, as are the density, the permittivity and the bonds.", "properties": {}}, "caveats": ["A stack has a gap if r²SCAN gives it over 0.3 eV at its one k-point. The others are averaged in, and the mean is unsound if they are the majority.", "By our own rule, a cell is partly crystallised if its cations' strongest Bragg peak is over half a perfect crystal's. Glassy ones have 0.15 to 0.4 of it, and some lie between.", "The hybrid's gaps of these glasses can miss those of real films by about 2 eV either way. Silica's is 9.9 eV against a measured 8.9 (Afanas'ev and Stesmans, 2000).", "The quick quench leaves defects in some films, such as molecules of water, or silicon with under four anions."], "caution": "Some of these results are doubtful; see the notes after them.", "against_photoemission": "This very pair wasn't compared. In the check's SiO₂ on multilayer WSe₂, the insulator's conduction edge over the channel's valence edge is 0.41 eV below one group's measured value. This design may miss by another amount.", "percent_of_stacks_with_a_gap": 100.0, "channel_gap_ev": 1.763, "values": {"electron_barrier_ev": 2.665, "hole_barrier_ev": 5.848, "insulator_gap_ev": 10.275, "density_g_cm3": 2.131, "optical_permittivity": 2.112}, "standard_errors_of_sampling": {"electron_barrier_ev": 0.138, "hole_barrier_ev": 0.144, "insulator_gap_ev": 0.054, "density_g_cm3": 0.03, "optical_permittivity": 0.018}, "standard_deviation_between_stacks_ev": 0.274, "with_the_glass_edges_from": {"r2scan": {"electron_barrier_ev": 1.499, "hole_barrier_ev": 3.185}, "hse06": {"electron_barrier_ev": 1.742, "hole_barrier_ev": 4.09}, "dielectric_dependent_pbe0_at_rest": {"electron_barrier_ev": 2.821, "hole_barrier_ev": 6.071}}, "tests_of_the_structures": {"stacks": {"calculated": 16, "passed": 4, "polarised": 12}, "cells_of_the_glass": {"calculated": 6, "passed": 6}}, "estimate_for_four_sheets": {"how": "No such stack was calculated. Four free sheets' edges are placed by the potentials at their outermost sheet's atoms, in the monolayer's line-up. They are from a 6×6 k-mesh, which can widen the gap by about 0.1 eV.", "electron_barrier_ev": 2.781, "hole_barrier_ev": 5.905, "channel_gap_ev": 1.59}, "definitions": "The barrier for holes is the channel's valence edge less the insulator's, and that for electrons is the insulator's conduction edge less the channel's. By our own rule, the glass's valence edge passes over one filled level for every 20 anions, which in oxides usually puts it 0.2 to 0.7 eV under the highest, and with nitrogen can put it further. Its conduction edge passes over up to as many empty levels that are spread over fewer than ten atoms.", "notes_on_the_results": {"caveats": ["The barriers rest on the dipoles of the film's faces, which the potential and the assumed amount of hydrogen set, and the standard errors leave that out. The potential feels no long-range field, and nothing keeps a film unpolarised. So a stack's barriers are for the film's middle, between faces whose own can differ by up to 1 eV in the stacks that count. An insulator that is grown on a sheet may meet it quite differently, and its screening of the sheet's gap isn't included."]}, "run_times": ["r²SCAN and HSE06 on the channel in our DFT code, 2 runs (3 to 12 atoms): 24 to 45 s each on 16 vCPUs (AMD EPYC, Intel Xeon).", "melt, quench and vibrations of the glass with PET-MAD, 6 runs (114 atoms): 1,410 to 1,624 s each on 4 vCPUs (Intel Xeon).", "r²SCAN relaxation of the glass in our DFT code, 6 runs (114 atoms): 111 to 487 s each on 16 vCPUs (AMD EPYC, Intel Xeon).", "levels of the glass in our DFT code, once with HSE06 and twice with dielectric-dependent PBE0, 6 runs (114 atoms): 190 to 343 s each on 16 vCPUs (AMD EPYC).", "melt and quench of the film with PET-MAD, 16 runs (146 atoms): 2,029 to 3,299 s each on 4 vCPUs (AMD EPYC).", "relaxation of the sheet on the film with PET-MAD and D3, 16 runs (182 atoms): 322 to 1,166 s each on 4 vCPUs (AMD EPYC, Intel Xeon).", "r²SCAN+rVV10 relaxation of the stack in our DFT code, 16 runs (182 atoms): 78 to 187 s each on 16 vCPUs (AMD EPYC, Intel Xeon)."]}